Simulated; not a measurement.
{"series": "MoO2Cl2* → MoOCl2* + O* on Mo(110)", "what_changes": "the layer that covers the face", "about": "These values are gathered from the members' own records, and the series may have further members that aren't given here. A pair of members is compared in the methods that have both. The methods disagree on it if two put it in opposite orders, each by more than any stated margin, and it's otherwise too close to tell if one is within that margin. Signs are counted likewise. A percentage is null where the mean size is within the margin. Agreement between methods doesn't show that they're right.", "quantities": [{"quantity": "the top above the free molecule, in eV", "methods_and_checks": ["Plane-wave PAW DFT. rev-vdW-DF2 made the structures and vibrations, from starts that learned potentials proposed, and r²SCAN+rVV10, optB88-vdW and RPBE are single points on those structures. optB88-vdW is close kin to rev-vdW-DF2, so their agreement shows little. RPBE has no dispersion, so it binds large fragments too weakly, to the slab and to each other. A star marks what is adsorbed. Energies are electronic, with no zero-point energy unless they say so. PET-MAD ran with D3 dispersion. A covered cell keeps its whole layer, and no barrier to getting through that is counted. Against 15 barriers of small molecules on Ru, Rh, Ir and NiAl, derived from measurements (three are those of functionals that match molecular beams, one of them RPBE), the mean absolute error was 0.41 eV (46% of the mean size) in rev-vdW-DF2, 0.50 (55%) in r²SCAN+rVV10, 0.35 (39%) in optB88-vdW and 0.16 (18%) in RPBE. On average rev-vdW-DF2 put the 7 from the gas 0.56 eV (77%) too low, the 5 splittings on the surface 0.29 eV (31%) too low and the 3 recombinations 0.28 eV (22%) too high. In rev-vdW-DF2, 29 differences between them of over 0.2 eV (0.87 on average) were 58% off, and 86% had the right sign. So rev-vdW-DF2 missed our pass mark (0.2 eV and 25%, with differences under 50% off and 85% right in sign). RPBE met it. Trends between faces are barely tested. No measured case had a halogen, a precursor or a large ligand, or was on Mo or a silicide. That check is of clean faces. Among spectators only two values were checked, water's binding among O on Ru and CO's barrier to burning among O on Rh (with 0.44 of a layer, against the measured 0.5), and the mean absolute error was 0.18 eV (20% of the mean size) in rev-vdW-DF2, 0.33 (37%) in r²SCAN+rVV10, 0.18 (21%) in optB88-vdW and 0.27 (30%) in RPBE. These are too few for a pass."], "members": [{"member": "none", "rev-vdW-DF2": -4.7, "r²SCAN+rVV10": -5.21, "optB88-vdW": -4.72, "RPBE": -2.8}, {"member": "C2H5*, 4 in the cell, or 3.6 a nm²", "note": "Its own record lists doubts. ", "rev-vdW-DF2": -4.51, "r²SCAN+rVV10": -5.09, "optB88-vdW": -4.64, "RPBE": -2.35}, {"member": "CH3*, 4 in the cell, or 3.6 a nm²", "note": "Its own record lists doubts.", "rev-vdW-DF2": -4.51, "r²SCAN+rVV10": -5.09, "optB88-vdW": -4.58, "RPBE": -2.61}, {"member": "Cl*, 6 in the cell, or 5.3 a nm²", "note": "Its own record lists doubts. ", "rev-vdW-DF2": -3.4, "r²SCAN+rVV10": -3.92, "optB88-vdW": -3.38, "RPBE": -1.25}, {"member": "H*, 6 in the cell, or 5.3 a nm²", "note": "Its own record lists doubts.", "rev-vdW-DF2": -4.6, "r²SCAN+rVV10": -5.13, "optB88-vdW": -4.59, "RPBE": -2.63}, {"member": "O*, 7 in the cell, or 6.2 a nm²", "note": "Its own record lists doubts. ", "rev-vdW-DF2": -3.24, "r²SCAN+rVV10": -3.72, "optB88-vdW": -3.17, "RPBE": -1.13}, {"member": "CH3*, 8 in the cell, or 7.1 a nm²", "note": "Its own record lists doubts.", "rev-vdW-DF2": -2.59, "r²SCAN+rVV10": -3.13, "optB88-vdW": -2.59, "RPBE": -0.11}, {"member": "CO*, 8 in the cell, or 7.1 a nm²", "note": "Its own record lists doubts.", "r²SCAN+rVV10": -3.86, "optB88-vdW": -3.53, "RPBE": -1.11}, {"member": "NH*, 8 in the cell, or 7.1 a nm²", "note": "Its own record lists doubts. ", "rev-vdW-DF2": -3.96, "r²SCAN+rVV10": -4.41, "optB88-vdW": -3.91, "RPBE": -1.72}, {"member": "Cl*, 9 in the cell, or 8.0 a nm²", "note": "Its own record lists doubts. ", "rev-vdW-DF2": -0.74, "r²SCAN+rVV10": -1.08, "optB88-vdW": -0.67, "RPBE": 1.85}, {"member": "CO*, 12 in the cell, or 10.7 a nm²", "note": "On the lowest proposed path DFT found no saddle, and its start relaxed straight to the products. Its own record lists doubts. ", "r²SCAN+rVV10": -2.19, "optB88-vdW": -1.2, "RPBE": 1.97}, {"member": "H*, 12 in the cell, or 10.7 a nm²", "note": "Its own record lists doubts. ", "rev-vdW-DF2": -3.68, "r²SCAN+rVV10": -4.21, "optB88-vdW": -3.68, "RPBE": -1.73}, {"member": "NH*, 12 in the cell, or 10.7 a nm²", "note": "Its own record lists doubts. ", "rev-vdW-DF2": -1.74, "r²SCAN+rVV10": -2.25, "optB88-vdW": -1.79, "RPBE": 0.37}, {"member": "O*, 12 in the cell, or 10.7 a nm²", "note": "Its own record lists doubts. ", "r²SCAN+rVV10": -2.52, "optB88-vdW": -2.12, "RPBE": -0.02}, {"member": "Si*, 12 in the cell, or 10.7 a nm²", "note": "Its own record lists doubts.", "rev-vdW-DF2": -1.38, "r²SCAN+rVV10": -1.82, "optB88-vdW": -1.54, "RPBE": -0.28}, {"member": "Al*, 16 in the cell, or 14.3 a nm²", "note": "Its own record lists doubts.", "rev-vdW-DF2": -3.03, "r²SCAN+rVV10": -3.68, "optB88-vdW": -3.24, "RPBE": -1.49}, {"member": "Zn*, 16 in the cell, or 14.3 a nm²", "note": "Its own record lists doubts.", "rev-vdW-DF2": 0.05, "r²SCAN+rVV10": -0.42, "optB88-vdW": -0.1, "RPBE": 1.48}, {"member": "B*, 26 in the cell, or 23.2 a nm²", "note": "Its own record lists doubts.", "rev-vdW-DF2": -1.38, "r²SCAN+rVV10": -1.48, "optB88-vdW": -1.46, "RPBE": -0.12}]}]}